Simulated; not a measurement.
{"formula": "Gd4SiCl6", "space_group": "Pbam", "property": "band gap", "method": {"name": "HSE06, without phonons or spin–orbit coupling", "program": "dft", "known_error": "In our tests HSE06 left no gap in two magnets that are measured to have one of about 1 eV or more."}, "notes": ["The calculation keeps the crystal's symmetry, so it could miss a gap that needs orbitals or charges to order, or atoms to pair.", "The remaining notes are on the crystal's structure and ground state.", "Without a U, r²SCAN+rVV10 can turn an insulating oxide or halide with moments into a metal."], "caution": "The crystal's structure or ground state is in some doubt; see the notes after the results.", "structure": {"cell": {"a": 12.684, "b": 13.455, "c": 3.986}, "sites": [["Gd", "4g", 0.1158, 0.1697, 0], ["Gd", "4h", 0.1288, 0.9218, 0.5], ["Si", "2a", 0, 0, 0], ["Cl", "4g", 0.2341, 0.3467, 0], ["Cl", "4h", -0.0053, 0.2562, 0.5], ["Cl", "4h", 0.2497, 0.1016, 0.5]], "relaxed_in": "r²SCAN+rVV10", "starting_structure": "a guess, made by putting other elements into another crystal's structure, and relaxing or resizing it with learned potentials"}, "values": {"band_gap_eV": 0.0}, "ground_state": {"method": "r²SCAN+rVV10", "program": "dft", "energy_above_hull_meV_per_atom": 12, "band_gap_eV": 0.0, "magnetic_order": "antiferromagnetic"}, "notes_on_the_results": {"notes": ["The remaining notes are on the crystal's structure and ground state.", "In its magnetic order, a distortion shifts atoms by up to 0.02 Å, which is averaged out in the structure that is given.", "r²SCAN+rVV10 can choose the wrong magnetic order in a metal."]}, "run_times": {"this_property": ["HSE06 single point with band energies, 2 runs (44 atoms, 4 k-points, bands at 3 k-points, spin-polarised): 1.9 to 3.3 min each on 32 vCPUs (Intel Xeon).", "PBEsol+U single point, 2 runs (44 atoms, 2 k-points, spin-polarised): 23 to 43 s each on 4 vCPUs (Intel Xeon).", "PBEsol+U search for the lowest filling of the orbitals (44 atoms, 2 k-points, spin-polarised, light settings): 1.7 min on 4 vCPUs (Intel Xeon).", "Together these used 2.9 vCPU-hours."]}}